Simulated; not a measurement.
{"formula": "NdPS4", "space_group": "I4_1/acd", "property": "band gap under pressure", "method": {"name": "r²SCAN, from cells of slightly less and more volume with the shape and atoms relaxed, at 0 K", "program": "our DFT code", "known_error": "In our tests of r²SCAN on nine mostly stiff crystals without moments, the gap's dE/d ln V was on average 1.0 eV from the measured one and its dE/dP 7 meV per GPa, though a soft crystal's error per GPa can be many times that; none of those tests used our PAW files with 4f in the core."}, "notes": ["With 4f held in the core, the band edges are those of the other electrons, and the real crystal may have a 4f level between them.", "The remaining notes are on the crystal's structure and ground state.", "Nd is calculated as trivalent, with its 4f electrons held in the core, so their moment and levels are left out. Its PAW file is pslibrary's, regenerated with an added f projector that was set by agreement with VASP.", "The gap in r²SCAN is usually too narrow, but the 4f levels that are left out, above all Pr's and Tb's, can really lie inside a wide gap, and make the real one narrower still."], "caution": "The crystal's structure or ground state is in some doubt; see the notes after the results.", "structure": {"origin_choice": 2, "cell": {"a": 10.957, "c": 19.442}, "sites": [["Nd", "8a", 0, 0.25, 0.375], ["Nd", "8b", 0, 0.25, 0.125], ["P", "16e", 0.0375, 0, 0.25], ["S", "32g", 0.0669, 0.002, 0.8368], ["S", "32g", 0.0925, 0.1131, 0.0019]], "relaxed_in": "r²SCAN", "starting_structure": "a measured one from the Crystallography Open Database"}, "values": {"gap_slope_with_pressure_meV_per_GPa": 38.8, "gap_slope_with_log_volume_eV": -1.55, "least_direct_gap_slope_with_log_volume_eV": -1.65, "hydrostatic_bulk_modulus_GPa": 39.8}, "ground_state": {"method": "r²SCAN", "program": "our DFT code", "energy_above_hull_meV_per_atom": 0, "band_gap_eV": 2.66, "magnetic_order_without_4f_moments": "none"}, "notes_on_the_results": {"notes": ["With 2% less and more volume (steps of 0.02 in ln V), and the shape and atoms relaxed, the pressure changes by +0.83 and −0.76 GPa, which is a bulk modulus of 39.8 GPa. Each 1% of volume changes a by 0.39% and c by 0.21%.", "The r²SCAN gap changes by +31 meV when squeezed and by −31 meV when stretched, so dE/d ln V is −1.55 eV and dE/dP is 38.8 meV per GPa.", "The least direct gap changes by +34 meV when squeezed and by −32 meV when stretched, so its dE/d ln V is −1.65 eV and its dE/dP is 41.5 meV per GPa.", "The remaining notes are on the crystal's structure and ground state.", "Learned potentials relaxed some other structures of this formula and put them higher, and DFT didn't calculate them, so one may still be lower."]}, "run_times": {"this_property": ["Our DFT code, r²SCAN relaxation in a fixed cell, 5 runs (48 atoms, 32 k-points): from 23 s (1 step) to 35 s (4 steps) on 16 vCPUs (AMD EPYC), summing to 2.5 min.", "Our DFT code, r²SCAN single point with band energies, 3 runs (48 atoms, bands at 12 k-points): from 14 s (16 k-points) to 16 s (2×2×2 k-mesh) on 16 vCPUs (AMD EPYC), summing to 44 s.", "Together these used 52 vCPU-minutes."]}}